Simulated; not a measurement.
{"formula": "Sr2Ca4Sb3F2", "space_group": "I4/mmm", "property": "Mössbauer parameters", "of": {"nucleus": "121Sb"}, "method": {"name": "r²SCAN+rVV10", "program": "dft", "known_error": "In our tests its isomer shifts missed 16 measured ones by 0.5 mm/s on average, and its quadrupole couplings missed 83 measured ones of various elements, three of them Sb's, by 10% in the median."}, "notes": ["The parameters are for atoms at rest. Velocities are for the γ ray of 37.13 keV. The coupling is eQVzz, for the ground level's tabulated quadrupole moment Q of −543 mb (Stone, IAEA, INDC(NDS)-0833, 2021). A site's number counts its element's sites in the structure's order.", "The isomer shift is against InSb, from the density at the nucleus by a straight line that is fitted to the measured shifts of 16 sites. In our tests that line put InSb itself at +0.47 mm/s, and not at zero. How well it ranks similar crystals hasn't been tested.", "Spin–orbit coupling is left out, which can move the gradients at and beside Sb. In our tests it moved some heavy elements' by next to nothing, and Bi's in Bi₂Se₃ by over half."], "values": {"sites": {"Sb1": {"isomer_shift_mm_per_s": 1.86, "quadrupole_coupling_mm_per_s": 1.42, "Vzz_1e21_V_per_m2": -3.23, "asymmetry": 0, "Vzz_axis": "along c"}, "Sb2": {"isomer_shift_mm_per_s": 1.76, "quadrupole_coupling_mm_per_s": 0.22, "Vzz_1e21_V_per_m2": -0.51, "asymmetry": 0, "Vzz_axis": "along c (towards a neighbouring Sr)"}}, "mean_isomer_shift_mm_per_s": 1.79}, "structure": {"cell": {"a": 4.806, "c": 25.475}, "sites": [["Sr", "4e", 0, 0, 0.3017], ["Ca", "8g", 0, 0.5, 0.0794], ["Sb", "2a", 0, 0, 0], ["Sb", "4e", 0, 0, 0.1691], ["F", "4e", 0, 0, 0.4058]], "relaxed_in": "r²SCAN+rVV10", "starting_structure": "a calculated one from the Alexandria database"}, "ground_state": {"method": "r²SCAN+rVV10", "program": "dft", "energy_above_hull_meV_per_atom": 57, "magnetic_order": "none"}, "notes_on_the_results": {"notes": ["By Löwdin's projections, Sb1's valence shell holds 1.52 s and 4.24 p electrons, of which the p orbital along the axis of Vzz holds 1.39 electrons, and the two across it 1.42 each on average; Sb2's valence shell holds 1.49 s and 4.14 p electrons, of which the p orbital along the axis of Vzz holds 1.39 electrons, and the two across it 1.38 each on average. These counts move charge from anions to cations, so they compare only between sites with like neighbours, and to about 0.03 electron. In our tests an imbalance of under 0.2 electron followed the gradient poorly. In a few test crystals an s electron was worth about −19 mm/s of shift, and a p electron +1."]}, "run_times": {"this_property": ["r²SCAN+rVV10 single point with electric field gradients (11 atoms, 675 k-points): 11 s on 16 vCPUs (AMD EPYC).", "r²SCAN+rVV10 single point with electric field gradients (11 atoms, 288 k-points): 18 s on 4 vCPUs (AMD EPYC).", "r²SCAN+rVV10 single point (11 atoms, 288 k-points): 30 s on 4 vCPUs (AMD EPYC).", "Together these used 6.1 vCPU-minutes."]}}